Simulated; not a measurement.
{"material": "amorphous SiO₂/largely crystalline HfO₂ with an oxide layer of 75% Y and 25% Rb", "family": "dipole layers between amorphous silica and largely crystalline hafnia", "design": {"dopant": "Y", "codopant": "Rb", "share": 25}, "added_cations_1e14_per_cm2": {"Rb": 1.81, "Y": 5.44}, "method": "Learned potentials made this structure. NEP89 quenched the two films, and PET-MAD relaxed them, and then, with every mass set to 25 u, melted the middle of the stack at 5000 K, held it at 3200 K for 4.5 ps, cooled it to 1400 K in 9 ps and then to 100 K, and relaxed it. r²SCAN at 500 eV (PAW, Γ point, dipole correction) then relaxed it for up to 12 steps, towards 0.12 eV/Å. Atoms tagged 0 stayed where the potentials put them, and those tagged 2 moved as one body. The undoped stacks' and crystalline oxides' values were calculated beforehand in the DFT code, with the same PAW files. A threshold shift is the vacuum step of a blank, which is the same stack with a layer of HfO₂, less this stack's.", "check_against_measurements": "This method missed its check: for six elements, differences between mean shifts were 0.32 V off, where 0.25 was allowed and predicting no change gives 0.44. That supports a large change's direction, and not its size. The other quantities are unchecked. No measured shift was compared for Rb. Measured with Y alone, in other stacks: −0.14 V for 0.1 nm of its oxide, and −0.22 V for 0.7 nm (Zheng et al., IEEE Transactions on Electron Devices, 2022).", "limits": "There is no silicon channel, gate metal or fixed charge, and the layer was put at the interface by hand. The potentials have no explicit long-range electrostatics. PET-MAD's energies favour large dipoles more than r²SCAN's do, so it probably exaggerates differences between layers. The slab's free faces can set its gap. The melt's height is fixed by an assumed volume for each oxide, which the added thickness mostly repeats.", "note": "This is one small glass. Its step scatters from glass to glass by 0.6 to 1.2 V, depending on the layer, so only the mean of many is a prediction. A state's shares are as the DFT code divides it among the atoms, and another division would give other shares.", "zero_of_the_shifts": "The blank only adds HfO₂ to HfO₂, which should shift nothing, yet its vacuum step lies 0.26 ± 0.05 V from that of the stack with no layer, for an unknown cause. So the zero of these shifts is unsure by about that much, and those from the blank were mostly more negative than the measured ones.", "threshold_shift_of_all_cells_V": {"mean": -1.014, "standard_error": 0.09, "cells": 125, "mean_from_the_stack_with_no_layer": -0.749}, "r2SCAN": {"vacuum_step_hafnia_less_silica_eV": 1.437, "slab_gap_eV": 2.58, "highest_filled_state_shares": {"O": 0.95, "Si": 0.0, "Hf": 0.05, "Y": 0.0, "Rb": 0.0}, "lowest_empty_state_shares": {"O": 0.7, "Si": 0.26, "Hf": 0.0, "Y": 0.01, "Rb": 0.03}, "threshold_shift_V": -2.898, "largest_force_left_eV_per_angstrom": 0.088, "dopants": {"Rb": {"effective_coordination_number": 6.38, "oxygen_bond_angstrom": 3.037, "share_of_its_oxygens_on_Si": 0.86, "share_of_its_oxygens_on_Hf": 0.14}, "Y": {"effective_coordination_number": 4.94, "oxygen_bond_angstrom": 2.245, "share_of_its_oxygens_on_Si": 0.45, "share_of_its_oxygens_on_Hf": 0.5}}, "Si_O_Si_bridges": 43, "oxygens_on_one_Si": 10, "O_O_bonds": 0}, "structure_from_the_learned_potentials": {"cell_angstrom": [10.5, 10.5, 29.0], "elements": "O Si O O O O O O O O O O O Si Si Si O O Si Si O O O O Si Si O Si Si O Si O Si O O O O Si O Si Si O O O Si O O O O O Si O O O O O O O Si O Si O Si O O Si Si Si Si O O O Hf O O Hf Hf O O O O O O O O O O O O Hf O O O Hf O Hf O O O O O O Hf O Hf O O Hf Hf Hf O O Hf O O O Hf Hf O O O O Hf O Hf Hf O Hf O Hf O Hf O O Hf Hf O O O Hf O O O Hf Y O O Rb O Y O Y Y Rb O O O Y O Y O O", "tags": "011001110001000011001101111100011001001110000010100101100001111000110011111211222221112122211112112122211122112122221122112121221122211222111212111111111111111111", "positions_angstrom": [[9.02, 7.674, 5.963], [8.608, 8.798, 12.141], [4.478, 6.751, 13.202], [6.569, 7.898, 8.572], [5.704, 0.952, 7.614], [3.001, 8.677, 12.256], [7.135, 9.636, 12.31], [2.393, 1.903, 9.442], [7.184, 9.766, 6.025], [5.627, 4.313, 5.397], [6.888, 3.154, 7.281], [1.199, 3.608, 11.243], [9.786, 10.264, 5.922], [10.114, 6.482, 6.301], [3.222, 9.884, 6.243], [6.782, 3.162, 5.653], [0.792, 6.197, 10.494], [0.389, 7.265, 14.139], [4.653, 4.762, 6.662], [9.652, 3.538, 5.937], [5.637, 5.552, 10.149], [3.283, 6.6, 10.683], [3.261, 10.345, 7.795], [5.893, 2.872, 9.661], [5.978, 0.646, 15.035], [2.163, 6.166, 9.617], [2.21, 9.937, 10.14], [9.584, 6.439, 13.728], [9.175, 4.836, 8.559], [6.327, 1.685, 5.162], [5.993, 0.391, 6.09], [6.758, 10.094, 9.82], [3.012, 10.154, 11.558], [0.166, 2.249, 5.796], [3.303, 5.57, 6.238], [10.009, 5.184, 12.63], [5.41, 5.811, 7.628], [2.508, 6.942, 6.655], [4.633, 0.144, 11.353], [5.382, 4.047, 10.767], [7.696, 8.873, 9.245], [2.224, 7.022, 8.247], [3.272, 8.268, 6.162], [9.987, 6.098, 7.893], [8.67, 9.215, 6.453], [1.891, 0.118, 5.621], [8.551, 8.374, 10.506], [4.352, 3.371, 7.499], [6.382, 1.772, 13.969], [10.084, 5.055, 5.49], [0.534, 0.724, 6.325], [9.608, 4.303, 10.029], [1.067, 7.062, 5.943], [2.397, 0.692, 12.568], [5.282, 8.2, 11.088], [8.748, 9.251, 8.075], [8.274, 3.358, 5.081], [9.363, 3.619, 7.52], [5.638, 2.512, 8.087], [3.807, 3.497, 10.967], [5.959, 9.664, 11.195], [6.021, 1.224, 16.555], [0.133, 4.877, 11.191], [4.597, 10.316, 5.522], [0.81, 0.624, 7.954], [6.348, 6.304, 8.828], [2.412, 3.351, 10.167], [4.039, 7.43, 11.846], [2.168, 0.381, 8.844], [7.698, 5.417, 8.823], [9.852, 9.694, 12.546], [2.338, 4.606, 9.133], [0.066, 0.475, 17.357], [3.233, 3.385, 17.875], [5.846, 3.145, 18.679], [1.958, 0.833, 23.486], [10.12, 4.304, 18.413], [9.076, 9.946, 18.66], [3.707, 7.232, 23.918], [3.707, 10.039, 23.859], [7.206, 10.041, 23.866], [7.209, 1.982, 23.917], [3.708, 4.789, 23.864], [6.297, 6.09, 18.358], [6.16, 4.204, 16.34], [1.38, 9.196, 17.888], [8.948, 4.836, 21.91], [3.652, 5.401, 16.129], [8.956, 7.557, 22.102], [8.957, 0.835, 23.489], [5.456, 10.084, 21.905], [2.784, 8.257, 15.428], [0.239, 8.559, 20.289], [5.294, 7.733, 19.189], [8.933, 2.508, 18.816], [1.958, 6.084, 23.491], [0.894, 2.358, 17.429], [7.155, 2.115, 20.681], [8.946, 10.085, 21.904], [0.528, 0.094, 15.515], [7.205, 4.792, 23.872], [5.456, 4.836, 21.909], [5.459, 0.834, 23.49], [6.837, 0.578, 18.921], [4.744, 4.797, 17.802], [3.77, 6.511, 18.519], [3.707, 1.98, 23.916], [0.208, 3.42, 22.39], [7.322, 2.628, 17.394], [1.979, 9.688, 19.731], [1.955, 4.831, 21.908], [0.596, 3.567, 20.051], [3.709, 8.67, 22.387], [1.958, 2.305, 22.099], [5.458, 7.557, 22.105], [1.955, 10.08, 21.903], [2.117, 2.426, 19.339], [9.004, 7.918, 19.408], [0.205, 10.039, 23.856], [0.208, 7.232, 23.916], [8.615, 0.989, 16.686], [8.562, 4.222, 17.068], [0.208, 8.669, 22.386], [0.692, 0.82, 19.535], [7.208, 3.425, 22.393], [8.649, 1.016, 20.051], [7.209, 7.233, 23.919], [3.708, 3.421, 22.39], [9.422, 6.05, 18.994], [7.618, 6.056, 16.621], [0.209, 1.98, 23.915], [8.956, 6.086, 23.494], [5.46, 2.307, 22.104], [6.187, 6.674, 15.412], [7.334, 9.885, 17.308], [5.458, 6.085, 23.494], [8.958, 2.309, 22.102], [0.206, 4.79, 23.861], [7.163, 8.299, 20.151], [5.277, 1.721, 19.984], [3.795, 3.107, 20.344], [1.957, 7.554, 22.101], [0.931, 5.19, 17.135], [7.207, 8.674, 22.39], [2.182, 3.695, 16.065], [3.713, 8.634, 20.202], [8.518, 7.375, 12.888], [9.154, 1.615, 13.92], [3.53, 3.368, 14.334], [4.353, 1.959, 13.05], [3.395, 0.744, 19.447], [5.15, 4.937, 14.406], [4.9, 8.397, 15.212], [9.191, 1.425, 9.874], [8.82, 5.816, 14.98], [5.825, 3.884, 12.287], [6.836, 9.747, 15.271], [2.144, 7.079, 17.081], [5.489, 8.827, 17.564], [1.272, 9.225, 14.072], [8.204, 7.934, 17.404], [4.531, 0.097, 14.496]]}, "structure_after_r2SCAN": {"cell_angstrom": [10.5, 10.5, 29.0], "elements": "O Si O O O O O O O O O O O Si Si Si O O Si Si O O O O Si Si O Si Si O Si O Si O O O O Si O Si Si O O O Si O O O O O Si O O O O O O O Si O Si O Si O O Si Si Si Si O O O Hf O O Hf Hf O O O O O O O O O O O O Hf O O O Hf O Hf O O O O O O Hf O Hf O O Hf Hf Hf O O Hf O O O Hf Hf O O O O Hf O Hf Hf O Hf O Hf O Hf O O Hf Hf O O O Hf O O O Hf Y O O Rb O Y O Y Y Rb O O O Y O Y O O", "tags": "011001110001000011001101111100011001001110000010100101100001111000110011111211222221112122211112112122211122112122221122112121221122211222111212111111111111111111", "positions_angstrom": [[9.02, 7.674, 5.963], [8.567, 8.819, 12.133], [4.516, 6.756, 13.138], [6.569, 7.898, 8.572], [5.704, 0.952, 7.614], [2.994, 8.672, 12.199], [7.063, 9.583, 12.265], [2.41, 1.899, 9.439], [7.184, 9.766, 6.025], [5.627, 4.313, 5.397], [6.888, 3.154, 7.281], [1.209, 3.609, 11.219], [9.786, 10.264, 5.922], [10.114, 6.482, 6.301], [3.222, 9.884, 6.243], [6.782, 3.162, 5.653], [0.781, 6.193, 10.451], [0.426, 7.316, 13.95], [4.653, 4.762, 6.662], [9.652, 3.538, 5.937], [5.636, 5.549, 10.134], [3.279, 6.562, 10.673], [3.261, 10.345, 7.795], [5.887, 2.867, 9.646], [6.079, 0.494, 14.815], [2.164, 6.15, 9.606], [2.149, 9.927, 10.12], [9.616, 6.47, 13.655], [9.175, 4.836, 8.559], [6.327, 1.685, 5.162], [5.993, 0.391, 6.09], [6.75, 10.105, 9.784], [2.995, 10.149, 11.52], [0.166, 2.249, 5.796], [3.303, 5.57, 6.238], [9.994, 5.183, 12.578], [5.41, 5.811, 7.628], [2.508, 6.942, 6.655], [4.593, 0.135, 11.24], [5.401, 4.044, 10.75], [7.691, 8.885, 9.241], [2.224, 7.022, 8.247], [3.272, 8.268, 6.162], [9.987, 6.098, 7.893], [8.67, 9.215, 6.453], [1.891, 0.118, 5.621], [8.551, 8.391, 10.49], [4.352, 3.371, 7.499], [6.503, 1.615, 13.745], [10.084, 5.055, 5.49], [0.534, 0.724, 6.325], [9.615, 4.286, 10.011], [1.067, 7.062, 5.943], [2.383, 0.711, 12.5], [5.238, 8.196, 10.984], [8.748, 9.251, 8.075], [8.274, 3.358, 5.081], [9.363, 3.619, 7.52], [5.638, 2.512, 8.087], [3.823, 3.51, 10.942], [5.921, 9.654, 11.133], [6.04, 1.115, 16.316], [0.134, 4.876, 11.159], [4.597, 10.316, 5.522], [0.81, 0.624, 7.954], [6.348, 6.304, 8.828], [2.429, 3.354, 10.156], [4.037, 7.433, 11.804], [2.168, 0.381, 8.844], [7.698, 5.417, 8.823], [9.771, 9.785, 12.486], [2.342, 4.595, 9.105], [0.044, 0.512, 17.235], [3.253, 3.326, 17.66], [5.839, 3.042, 18.424], [2.003, 0.813, 23.229], [10.156, 4.201, 18.154], [9.094, 9.904, 18.49], [3.752, 7.212, 23.661], [3.752, 10.019, 23.602], [7.251, 10.021, 23.609], [7.254, 1.962, 23.66], [3.753, 4.769, 23.607], [6.346, 5.992, 18.218], [6.188, 4.122, 16.167], [1.382, 9.17, 17.673], [8.993, 4.816, 21.653], [3.7, 5.383, 15.979], [9.002, 7.537, 21.845], [9.002, 0.815, 23.232], [5.501, 10.064, 21.648], [2.819, 8.22, 15.34], [0.3, 8.502, 20.038], [5.338, 7.629, 19.071], [9.038, 2.335, 18.524], [2.003, 6.064, 23.234], [0.882, 2.413, 17.245], [7.202, 2.22, 20.371], [8.992, 10.065, 21.647], [0.626, 0.221, 15.391], [7.251, 4.772, 23.615], [5.502, 4.816, 21.652], [5.504, 0.814, 23.233], [6.854, 0.544, 18.73], [4.782, 4.709, 17.651], [3.812, 6.397, 18.404], [3.753, 1.96, 23.659], [0.254, 3.4, 22.133], [7.322, 2.508, 17.185], [2.026, 9.664, 19.492], [2.0, 4.811, 21.651], [0.6, 3.542, 19.827], [3.755, 8.65, 22.13], [2.004, 2.285, 21.842], [5.503, 7.537, 21.848], [2.0, 10.06, 21.646], [2.161, 2.416, 19.162], [9.065, 7.852, 19.205], [0.251, 10.019, 23.599], [0.254, 7.212, 23.659], [8.612, 0.88, 16.455], [8.588, 4.08, 16.836], [0.253, 8.649, 22.129], [0.754, 0.797, 19.306], [7.253, 3.405, 22.136], [8.638, 0.99, 19.881], [7.254, 7.213, 23.662], [3.754, 3.401, 22.133], [9.388, 5.983, 18.646], [7.694, 5.977, 16.551], [0.255, 1.96, 23.658], [9.002, 6.066, 23.236], [5.505, 2.287, 21.847], [6.276, 6.606, 15.316], [7.361, 9.786, 17.164], [5.504, 6.065, 23.237], [9.003, 2.289, 21.845], [0.252, 4.77, 23.604], [7.214, 8.262, 19.913], [5.303, 1.664, 19.784], [3.853, 3.11, 20.088], [2.003, 7.534, 21.844], [0.975, 5.159, 16.93], [7.252, 8.654, 22.133], [2.208, 3.662, 15.875], [3.75, 8.603, 19.952], [8.51, 7.379, 12.842], [9.285, 1.822, 13.943], [3.598, 3.33, 14.191], [4.432, 1.909, 12.971], [3.434, 0.734, 19.233], [5.202, 4.918, 14.32], [4.951, 8.295, 15.15], [9.568, 1.197, 10.376], [8.925, 5.821, 14.921], [5.883, 3.854, 12.242], [6.895, 9.598, 15.115], [2.193, 7.005, 16.99], [5.529, 8.719, 17.427], [1.359, 9.252, 14.081], [8.256, 7.895, 17.224], [4.622, -0.031, 14.264]]}, "run_times": ["melt and quench of 2 cells with the learned potential PET-MAD, 64 runs (162 atoms): 2,376 to 4,956 s each on 4 vCPUs (AMD EPYC, Intel Xeon).", "r²SCAN relaxation, 126 runs (162 atoms): 130 to 880 s each on 16 vCPUs (AMD EPYC, Intel Xeon).", "HSE06 single point, 4 runs (162 atoms): 788 to 1,684 s each on 16 vCPUs (Intel Xeon)."]}